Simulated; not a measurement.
{"film": "amorphous SiOCN with 11% H", "guest": "W", "method": "Plane-wave PAW DFT in our DFT code, at Γ, in fixed periodic cells with one added atom of the guest. Many starts were proposed by a learned potential, and r²SCAN found every structure here, with a cutoff of 330 eV, coarse grids and a held total spin. Energies are single points at those structures, with a free spin and the program's search for lower electronic states, in r²SCAN, r²SCAN+rVV10 and PBEsol at 570 eV, and in HSE06 and DD-PBE0 at 510 eV. (The cutoffs are smooth, and the program's warnings quote their upper ends, 10% higher.) Another method may prefer another site, spin or path than r²SCAN's. DD-PBE0 is PBE0 with 1/ε∞ of exact exchange, here 0.36. A full shell with a wide gap was tested for a magnetic state only in r²SCAN. There is no spin–orbit coupling, and no thermal or zero-point term. A cell's highest filled and lowest empty Kohn–Sham levels are given where they lie at the guest, shifted for its images, which can put them outside the gap.", "cells": "The film is modelled by 5 periodic cells, with no surface, which were chosen from 12 for a low energy and a wide gap. Each was built from chosen groups, with no dangling bond, by Wooten, Winer and Weaire's bond switching on our own rough springs, at a chosen 2.25 g/cm³, so its chemistry is assumed, and a deposited film has more defects. The learned potential PET-MAD-S 1.6 then relaxed each, with or without a brief anneal, and kept whichever of 40 or more local disturbances lowered it, and r²SCAN+rVV10 relaxed it to zero stress. This record uses 3 of them.", "check_against_measurements": "We found no measured energy of solution or charge level to check these against. Ten ions' bonds in silica, two silicate glasses and As₂Se₃ were a mean of 3.7% from those in X-ray absorption, and mostly too long, which missed our mark of 3%. The measured ions have compensating charges nearby, which these lack, and six are in a glass of another composition.", "known_errors": "Cells scatter by a median 0.14 eV, and in 10 trials another seed's first search moved the stablest energy by a mean of 0.15 eV (each about 6% of a typical one), and at worst by 0.65 eV. In cells four times as large, 9 energies at charge +1 moved by a mean of 0.02 eV (about 1%), 16 at +2 by 0.10 eV (2%), and 10 at higher charges by 0.25 eV (5%), and at worst by 0.53 eV. About a tenth of charged sites have a potential that is centred away from the guest, and can be further off. VASP's r²SCAN, at the same structures, differed from 21 energies of solution by a mean of 0.04 eV (1.5%). A search twice as hard found a site over 0.1 eV lower for 16 of 81 charges, and ended that much higher for 3. Real films have rarer and deeper sites, and other defects, than a few small cells do, and their density may differ.", "film_alone": {"atoms_in_a_cell": {"Si": 40, "O": 40, "N": 18, "C": 10, "H": 14}, "density_g_per_cm3": 2.35, "r²SCAN_permittivity_at_Γ_as_a_median_of_three_cells": {"static": 4.79, "optical": 2.75}, "gap_at_Γ_eV": {"r²SCAN": 4.75, "r²SCAN+rVV10": 4.66, "PBEsol": 4.15, "HSE06": 5.63, "DD-PBE0": 7.36}}, "definitions": "An energy of solution is that of moving one atom from its own crystal (bcc W, relaxed in each semilocal method on a dense mesh), or from the vacuum, to the lowest site found in a cell. Any electrons go to or from the middle of that method's gap. A real contact sets another Fermi level, and each eV higher adds the charge × 1 eV, so a negative energy needn't mean that the metal dissolves. A charge is the whole cell's, and needn't be the guest's oxidation state. Its images are corrected by Kumagai and Oba's scheme. Charges from 0 to +3 were tried. A learned potential relaxed over 100 starts in a cell, in its voids and its bonds, and at each charge r²SCAN relaxed the lowest few and some others. The guest replaces no atom, so a slow reaction with the film could end lower. A charge has values only if r²SCAN leaves no loose electron, hole or spin in the film in at least half of the cells, though the film's own bonds may take up or give a pair of electrons. A level under 0 or over the gap lies in a band. Two of the film's atoms count as bonded up to 0.33 Å over their covalent radii's sum, unless both are Si, Ge, B or P and they share two or more N, O or C neighbours. A bond is listed as broken or made only if their distance also changes by over 0.5 Å, and a metal's contacts with metals, Si or Ge aren't listed.", "stablest_charge_at_mid-gap": {"r²SCAN": "0", "r²SCAN+rVV10": "0", "PBEsol": "0", "HSE06": "0", "DD-PBE0": "0"}, "its_mean_energy_of_solution_eV": {"from_its_crystal": {"r²SCAN": 3.85, "r²SCAN+rVV10": 3.85, "PBEsol": 4.07}, "from_the_free_atom": {"r²SCAN": -4.07, "r²SCAN+rVV10": -4.51, "PBEsol": -5.08, "HSE06": -3.68, "DD-PBE0": -3.51}}, "references'_moments_μB": {"the_free_atom": 6.0}, "mean_charge_levels_over_the_valence_edge_eV": {"r²SCAN": {"+3/+2": -0.21, "+2/+1": 0.43, "+1/0": 1.93}, "r²SCAN+rVV10": {"+3/+2": -0.23, "+2/+1": 0.44, "+1/0": 1.92}, "PBEsol": {"+3/+2": -0.45, "+2/+1": 0.39, "+1/0": 1.73}, "HSE06": {"+3/+2": 0.46, "+2/+1": 1.13, "+1/0": 2.5}, "DD-PBE0": {"+3/+2": 1.42, "+2/+1": 2.07, "+1/0": 3.41}}, "methods_agree_on": {"the_stablest_charge": true, "the_sign_from_its_crystal": true, "the_sign_from_the_free_atom": true}, "by_charge": {"0": {"mean_from_its_crystal_eV": {"r²SCAN": 3.85, "r²SCAN+rVV10": 3.85, "PBEsol": 4.07}, "mean_from_the_free_atom_eV": {"r²SCAN": -4.07, "r²SCAN+rVV10": -4.51, "PBEsol": -5.08, "HSE06": -3.68, "DD-PBE0": -3.51}, "r²SCAN_lowest_sites": {"cell 1": {"from_its_crystal_eV": 4.24, "film's_bonds_changed": {"broken": {"Si–O": 1, "Si–N": 1, "Si–C": 1, "C–H": 1}, "made": {"Si–C": 1, "Si–H": 1}}, "neighbours_Å": "O 1.91, N 1.96, C 2.05, Si 2.46", "guest's_Bader_charge_e": 1.42, "cell's_moment_μB": 2.0, "guest's_Hirshfeld_moment_μB": 1.46, "highest_filled_level": {"over_the_film's_valence_edge_eV": 2.03, "share_on_the_guest": 0.54}, "lowest_empty_level": {"over_the_film's_valence_edge_eV": 3.29, "share_on_the_guest": 0.59}, "atoms_within_3.6_Å_of_the_guest_xyz": "O -1.53 -0.87 -0.74; N 0.77 1.78 0.29; C 1.39 -1.45 0.43; Si -1.74 -0.10 1.74; Si -1.96 -2.31 -0.02; Si 2.09 -1.00 2.10; Si 1.89 1.90 1.64; H -2.80 0.81 1.23; Si 2.79 -1.37 -0.81; Si 0.74 -3.18 0.70; Si 0.33 3.32 -0.37; O -0.74 -3.35 0.11; N 2.86 0.50 1.90; O -1.31 0.39 3.23; H 3.15 1.13 -1.08; C -2.56 -1.81 1.74; O 0.96 -1.15 3.27"}, "cell 2": {"from_its_crystal_eV": 4.47, "film's_bonds_changed": {"broken": {"Si–N": 1, "C–H": 1}}, "neighbours_Å": "H 1.71, N 2.02, C 2.15, O 2.28, O 2.35, N 2.38, Si 2.38", "guest's_Bader_charge_e": 1.3, "cell's_moment_μB": 0, "highest_filled_level": {"over_the_film's_valence_edge_eV": 2.31, "share_on_the_guest": 0.6}, "lowest_empty_level": {"over_the_film's_valence_edge_eV": 3.87, "share_on_the_guest": 0.52}, "atoms_within_3.6_Å_of_the_guest_xyz": "H -0.58 -0.84 1.37; N 0.68 -0.62 -1.79; C 1.75 -0.55 1.13; O -0.76 1.37 -1.66; O 0.52 1.78 1.45; N -1.84 1.39 0.58; Si -0.79 -2.25 -0.11; Si 0.24 0.69 -2.77; H 1.75 -1.39 1.82; Si -2.31 1.44 -1.09; Si 1.99 1.10 1.87; H -2.52 1.03 1.24; Si -0.82 2.68 1.22; Si 3.06 -0.96 -0.13; O 0.28 -3.35 0.62; C -2.65 -2.32 0.29; N -3.16 0.08 -1.63; Si 1.59 -1.74 -2.71"}, "cell 3": {"from_its_crystal_eV": 2.86, "film's_bonds_changed": {"broken": {"Si–O": 5, "Si–C": 1, "C–H": 1}, "made": {"Si–C": 2, "Si–O": 2, "Si–H": 1}}, "neighbours_Å": "O 1.87, O 1.91, O 2.01, O 2.31, Si 2.50", "guest's_Bader_charge_e": 1.79, "cell's_moment_μB": 2.0, "guest's_Hirshfeld_moment_μB": 1.52, "highest_filled_level": {"over_the_film's_valence_edge_eV": 2.14, "share_on_the_guest": 0.59}, "lowest_empty_level": {"over_the_film's_valence_edge_eV": 3.59, "share_on_the_guest": 0.62}, "atoms_within_3.6_Å_of_the_guest_xyz": "O -1.79 0.46 -0.27; O 0.04 -1.24 1.45; O 0.37 1.69 -1.02; O 2.06 0.87 0.57; Si -0.02 -0.83 -2.35; Si 1.68 2.27 -0.33; H -1.40 2.55 0.52; H 0.92 0.07 -3.02; Si -2.66 0.66 -1.66; O -2.69 -1.79 0.82; C -1.70 -0.29 -2.99; H -1.50 2.20 2.24; Si 0.05 -2.53 2.43"}}}, "+1": {"mean_from_its_crystal_eV": {"r²SCAN": 4.3, "r²SCAN+rVV10": 4.25, "PBEsol": 4.42}, "mean_from_the_free_atom_eV": {"r²SCAN": -3.62, "r²SCAN+rVV10": -4.1, "PBEsol": -4.73, "HSE06": -3.36, "DD-PBE0": -3.24}, "r²SCAN_lowest_sites": {"cell 1": {"from_its_crystal_eV": 4.93, "charge_correction_in_that_eV": 0.35, "film's_bonds_changed": {"broken": {"Si–O": 1, "Si–N": 1, "Si–C": 1, "C–H": 1}, "made": {"Si–C": 1, "Si–H": 1}}, "neighbours_Å": "O 1.85, N 1.88, C 2.01, Si 2.52", "guest's_Bader_charge_e": 1.63, "cell's_moment_μB": 1.0, "guest's_Hirshfeld_moment_μB": 0.78, "highest_filled_level": {"over_the_film's_valence_edge_eV": -0.02, "share_on_the_guest": 0.58}, "lowest_empty_level": {"over_the_film's_valence_edge_eV": 1.62, "share_on_the_guest": 0.53}, "atoms_within_3.6_Å_of_the_guest_xyz": "O -1.41 -0.92 -0.75; N 0.65 1.74 0.32; C 1.30 -1.45 0.49; Si -1.82 -0.06 1.74; Si -1.99 -2.35 -0.02; Si 1.85 1.90 1.68; Si 2.04 -1.00 2.17; H -2.81 0.86 1.13; Si 2.73 -1.37 -0.78; Si 0.19 3.33 -0.36; Si 0.67 -3.21 0.76; N 2.79 0.50 1.92; H 3.07 1.14 -1.06; O -0.79 -3.40 0.14; O -1.38 0.42 3.21; C -2.59 -1.79 1.72"}, "cell 2": {"from_its_crystal_eV": 4.58, "charge_correction_in_that_eV": 0.33, "film's_bonds_changed": {"broken": {"Si–N": 1, "C–H": 1}}, "neighbours_Å": "H 1.70, N 1.98, C 2.12, O 2.24, N 2.35, O 2.36, Si 2.47", "guest's_Bader_charge_e": 1.6, "cell's_moment_μB": 1.0, "guest's_Hirshfeld_moment_μB": 0.79, "highest_filled_level": {"over_the_film's_valence_edge_eV": 0.01, "share_on_the_guest": 0.6}, "lowest_empty_level": {"over_the_film's_valence_edge_eV": 1.86, "share_on_the_guest": 0.59}, "atoms_within_3.6_Å_of_the_guest_xyz": "H -0.54 -0.79 1.41; N 0.69 -0.61 -1.75; C 1.78 -0.46 1.07; O -0.72 1.38 -1.61; N -1.80 1.39 0.58; O 0.54 1.80 1.42; Si -0.84 -2.32 -0.15; H 1.71 -1.29 1.77; Si 0.27 0.72 -2.75; Si -2.31 1.49 -1.09; H -2.47 1.05 1.27; Si 2.02 1.18 1.87; Si -0.79 2.73 1.22; Si 3.11 -0.92 -0.15; O 0.32 -3.27 0.60; C -2.65 -2.29 0.30; N -3.12 0.11 -1.62; H -2.80 -1.82 1.27"}, "cell 3": {"from_its_crystal_eV": 3.39, "charge_correction_in_that_eV": 0.35, "film's_bonds_changed": {"broken": {"Si–O": 5, "Si–C": 1, "C–H": 1}, "made": {"Si–C": 2, "Si–O": 2, "Si–H": 1}}, "neighbours_Å": "O 1.83, O 1.84, O 1.89, O 2.31, Si 2.59", "guest's_Bader_charge_e": 2.05, "cell's_moment_μB": 1.0, "guest's_Hirshfeld_moment_μB": 0.8, "highest_filled_level": {"over_the_film's_valence_edge_eV": 0.1, "share_on_the_guest": 0.63}, "lowest_empty_level": {"over_the_film's_valence_edge_eV": 1.63, "share_on_the_guest": 0.58}, "atoms_within_3.6_Å_of_the_guest_xyz": "O 0.03 -1.31 1.29; O -1.77 0.40 -0.33; O 0.34 1.66 -0.83; O 2.07 0.83 0.61; Si -0.06 -0.90 -2.43; Si 1.74 2.25 -0.25; H -1.41 2.54 0.52; H 0.94 0.06 -2.92; Si -2.70 0.62 -1.70; O -2.69 -1.82 0.79; H -1.50 2.18 2.24; C -1.72 -0.34 -3.01; Si 0.05 -2.57 2.40"}}}, "+2": {"mean_from_its_crystal_eV": {"r²SCAN": 6.25, "r²SCAN+rVV10": 6.15, "PBEsol": 6.1}, "mean_from_the_free_atom_eV": {"r²SCAN": -1.68, "r²SCAN+rVV10": -2.21, "PBEsol": -3.04, "HSE06": -1.67, "DD-PBE0": -1.63}, "r²SCAN_lowest_sites": {"cell 1": {"from_its_crystal_eV": 6.62, "charge_correction_in_that_eV": 1.25, "film's_bonds_changed": {"broken": {"N–H": 1}}, "neighbours_Å": "H 1.68, N 1.94, O 2.11, O 2.21, O 2.22, N 2.27", "guest's_Bader_charge_e": 2.02, "cell's_moment_μB": 2.0, "guest's_Hirshfeld_moment_μB": 1.59, "highest_filled_level": {"over_the_film's_valence_edge_eV": -0.28, "share_on_the_guest": 0.6}, "lowest_empty_level": {"over_the_film's_valence_edge_eV": 1.38, "share_on_the_guest": 0.54}, "atoms_within_3.6_Å_of_the_guest_xyz": "H 0.28 1.59 -0.48; N 0.76 -1.18 -1.34; O 1.91 -0.48 0.74; O 0.32 0.92 1.98; O -1.99 0.50 -0.86; N -1.57 -1.22 1.11; H -1.54 -2.10 0.58; Si 2.28 -1.61 -0.55; Si -2.82 -0.15 0.43; Si 1.60 -0.19 2.38; Si 0.21 -1.07 -2.98; Si -1.32 -1.48 2.96; Si -0.73 1.28 3.28"}, "cell 2": {"from_its_crystal_eV": 6.5, "charge_correction_in_that_eV": 1.25, "film's_bonds_changed": {"broken": {"Si–C": 3}, "made": {"Si–O": 1}}, "neighbours_Å": "C 1.83, O 2.25, N 2.27, C 2.28, Si 2.40, Si 2.45, O 2.56", "guest's_Bader_charge_e": 1.27, "cell's_moment_μB": 0, "highest_filled_level": {"over_the_film's_valence_edge_eV": -1.04, "share_on_the_guest": 0.33}, "lowest_empty_level": {"over_the_film's_valence_edge_eV": 1.25, "share_on_the_guest": 0.47}, "atoms_within_3.6_Å_of_the_guest_xyz": "C -0.38 1.76 0.33; O 0.79 -0.27 2.09; N -0.92 0.24 -2.06; C -1.12 -1.92 -0.52; Si -0.87 -0.58 2.16; Si 2.24 0.98 -0.14; Si -0.78 1.91 -1.52; O 1.53 -1.80 -0.99; Si -2.22 -0.89 -1.52; Si 0.37 -2.92 -0.76; N -3.27 0.01 -0.45; N 3.15 -0.02 1.03; O -0.77 -2.38 2.19; C 2.62 0.60 -1.97; Si 2.36 -0.82 2.32; Si -1.97 -2.76 0.80"}, "cell 3": {"from_its_crystal_eV": 5.62, "charge_correction_in_that_eV": 1.31, "film's_bonds_changed": {"broken": {"Si–O": 2, "Si–C": 2, "C–H": 1}, "made": {"Si–C": 2, "Si–O": 1}}, "neighbours_Å": "H 1.67, O 1.78, C 2.12, O 2.18, O 2.39, O 2.85", "guest's_Bader_charge_e": 1.93, "cell's_moment_μB": 0, "lowest_empty_level": {"over_the_film's_valence_edge_eV": 0.41, "share_on_the_guest": 0.59}, "atoms_within_3.6_Å_of_the_guest_xyz": "H 0.99 -0.24 1.32; O 1.37 -0.20 -1.12; C -0.56 1.83 -0.91; O -2.07 -0.10 -0.68; O -1.01 -1.65 1.39; Si 0.74 1.95 1.63; H 0.29 2.40 -1.31; O -1.49 0.56 2.36; Si -1.95 1.15 -1.89; O -0.61 2.88 1.62; Si -1.52 3.04 0.25; Si -1.42 -0.97 2.97; O 1.07 1.31 3.10; Si 2.71 -0.23 -2.33"}}}, "+3": {"mean_from_its_crystal_eV": {"r²SCAN": 8.83, "r²SCAN+rVV10": 8.7, "PBEsol": 8.63}, "mean_from_the_free_atom_eV": {"r²SCAN": 0.9, "r²SCAN+rVV10": 0.35, "PBEsol": -0.52, "HSE06": 0.68, "DD-PBE0": 0.63}, "r²SCAN_lowest_sites": {"cell 1": {"from_its_crystal_eV": 9.51, "charge_correction_in_that_eV": 2.79, "film's_bonds_changed": {"broken": {"N–H": 1}}, "neighbours_Å": "H 1.68, N 1.86, O 2.06, O 2.09, O 2.17, N 2.28", "guest's_Bader_charge_e": 2.36, "cell's_moment_μB": 1.0, "guest's_Hirshfeld_moment_μB": 0.84, "lowest_empty_level": {"over_the_film's_valence_edge_eV": -0.64, "share_on_the_guest": 0.56}, "atoms_within_3.6_Å_of_the_guest_xyz": "H 0.37 1.56 -0.51; N 0.79 -1.16 -1.23; O -1.86 0.48 -0.76; O 0.36 0.78 1.91; O 1.96 -0.52 0.77; N -1.52 -1.27 1.13; H -1.50 -2.15 0.61; Si -2.80 -0.21 0.50; Si 2.36 -1.64 -0.48; Si 1.69 -0.29 2.42; Si 0.25 -1.07 -2.97; Si -0.69 1.21 3.27; N -3.07 1.07 1.54"}, "cell 2": {"from_its_crystal_eV": 8.13, "charge_correction_in_that_eV": 2.59, "film's_bonds_changed": {"broken": {"Si–C": 1, "Si–O": 1, "Si–N": 2}, "made": {"Si–O": 2, "Si–C": 1}}, "neighbours_Å": "O 1.89, N 1.92, N 1.94, O 2.25, O 2.37, Si 2.42", "guest's_Bader_charge_e": 2.09, "cell's_moment_μB": 1.0, "guest's_Hirshfeld_moment_μB": 0.77, "highest_filled_level": {"over_the_film's_valence_edge_eV": -1.16, "share_on_the_guest": 0.58}, "lowest_empty_level": {"over_the_film's_valence_edge_eV": 0.25, "share_on_the_guest": 0.53}, "atoms_within_3.6_Å_of_the_guest_xyz": "O 1.34 0.83 1.04; N -1.22 1.21 -0.86; N -0.62 -1.72 0.66; O 1.56 -1.47 -0.68; O 1.25 1.24 -1.59; Si -1.44 0.79 1.77; Si 0.51 -2.70 -0.22; Si -0.17 1.92 -2.09; Si 1.05 1.92 2.23; O -3.03 1.01 0.94; Si -2.76 1.95 -0.49; C -0.76 2.44 2.29; Si 3.22 -1.28 -0.53; Si -1.64 -2.50 1.87; O -0.15 -3.20 -1.58; O 3.47 0.28 -0.78; Si 2.88 1.65 -1.38"}, "cell 3": {"from_its_crystal_eV": 8.85, "charge_correction_in_that_eV": 2.89, "film's_bonds_changed": {"broken": {"Si–O": 1, "Si–C": 1}, "made": {"Si–O": 1}}, "neighbours_Å": "O 1.86, C 2.05, N 2.19, O 2.35, Si 2.43", "guest's_Bader_charge_e": 1.61, "cell's_moment_μB": 1.0, "guest's_Hirshfeld_moment_μB": 0.82, "lowest_empty_level": {"over_the_film's_valence_edge_eV": -0.77, "share_on_the_guest": 0.65}, "atoms_within_3.6_Å_of_the_guest_xyz": "O -1.80 -0.35 -0.28; C 0.14 -0.69 1.93; N 1.39 -0.60 -1.58; O 1.92 1.35 0.01; Si 1.14 -2.05 -0.64; H 1.19 -0.54 2.22; H -0.05 -1.76 2.05; Si 2.76 0.47 -1.21; Si -0.92 0.28 3.13; O 0.37 1.22 -3.05; O 2.48 -2.25 0.23; O -2.38 0.46 2.35; Si 0.72 -0.34 -3.31; Si -3.40 -0.83 -0.19; O 0.47 -3.23 -1.44"}}}}, "doubts": ["Some of these results are doubtful; see the notes after them."], "notes_on_the_results": {"doubts": ["No lower charge than the stablest was tried.", "At charge 0, the cells' sites rank quite differently in PBEsol than in r²SCAN, so the mean there is probably too high, and its levels unsure."]}, "run_times": ["the guest's starting places, by geometry alone, 3 runs: 10 s each on 4 vCPUs (AMD EPYC 9755).", "relaxations with a learned potential, and not DFT, 24 runs (123 atoms): 6 to 28 s each on one shared H100.", "relaxations at each charge, in r²SCAN at the searches' cutoff, in our DFT code, 3 runs (123 atoms): 231 to 297 s each on one H100.", "relaxations at each charge, in r²SCAN at the searches' cutoff, in our DFT code, 3 runs (123 atoms): 603 to 1,582 s each on 4 vCPUs (AMD EPYC, AMD EPYC 9755).", "single points in r²SCAN, then r²SCAN+rVV10, then PBEsol, with the search for lower states, in our DFT code, 15 runs (122 to 123 atoms): 45 to 436 s each on 8 vCPUs (AMD EPYC, AMD EPYC 9755).", "single points in HSE06, then DD-PBE0, with the search for lower states, in our DFT code, 3 runs (122 atoms): 16 to 19 s each on one H200.", "relaxations of the film with the guest taken out, in r²SCAN at the searches' cutoff, in our DFT code, 3 runs (122 atoms): 378 to 413 s each on 4 vCPUs (AMD EPYC, AMD EPYC 9755).", "single points in r²SCAN, with the search for lower states, in our DFT code, 3 runs (122 atoms): 43 to 314 s each on 8 vCPUs (AMD EPYC 9755).", "single points in HSE06, then DD-PBE0, with the search for lower states, in our DFT code, 12 runs (123 atoms): 26 to 85 s each on one H100.", "the free atom in r²SCAN, in our DFT code (1 atoms): 44 s on 8 vCPUs (AMD EPYC).", "the free atom in r²SCAN+rVV10, in our DFT code (1 atoms): 45 s on 8 vCPUs (AMD EPYC).", "the free atom in PBEsol, in our DFT code (1 atoms): 18 s on 8 vCPUs (AMD EPYC).", "the free atom in HSE06, in our DFT code (1 atoms): 46 s on 8 vCPUs (AMD EPYC).", "the free atom in DD-PBE0, in our DFT code (1 atoms): 120 s on 8 vCPUs (Intel Xeon).", "the guest's own crystal, relaxed in r²SCAN, in our DFT code (1 atoms): 10 s on 8 vCPUs (AMD EPYC).", "the guest's own crystal, relaxed in r²SCAN+rVV10, in our DFT code (1 atoms): 9 s on 8 vCPUs (AMD EPYC).", "the guest's own crystal, relaxed in PBEsol, in our DFT code (1 atoms): 8 s on 8 vCPUs (AMD EPYC)."]}